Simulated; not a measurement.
{"formula": "K3AlAs2", "space_group": "P-1", "property": "point defect", "of": {"defect": "Tm on K's site", "site": ["K", "2i", 0.4643, 0.4178, 0.3086]}, "method": {"name": "r²SCAN+rVV10 supercell at one k-point, searched from several starting structures in PBEsol, corrected for its size, and set against HSE06's band edges, with the 4f electrons of Tm held in the core, as many as Tm³⁺ has", "program": "VASP 6.6.1, with our DFT code for the band edges and the permittivity, and pydefect 0.10.1 for the correction", "known_error": "This sort of defect wasn't checked systematically, but donors' levels deeper than 0.1 eV were 0.4 eV from measured ones on average, and anion vacancies' 0.6 eV; any level at which the 4f shell of Tm gains or loses an electron is missing, and so is any charge that needs one; formation energies were 0.5 eV off for Schottky and Frenkel pairs, nearly all in halides, and a like calculation of neutral oxygen vacancies was 0.8 eV off."}, "notes": ["Only the nearest neighbours are listed, so longer bonds may be left out."], "caution": "Some of these results are doubtful; see the notes after them.", "values": {"host_band_gap_eV": 1.16, "stable_charges": [2, 1, 0], "further_charges_may_be_stable": true, "transition_levels": [{"charges": "+2/+1", "above_valence_band_eV": 0.64, "below_conduction_band_eV": 0.52}, {"charges": "+1/0", "above_valence_band_eV": 0.89, "below_conduction_band_eV": 0.27}], "formation_energy_with_fermi_level_at_valence_band_top_eV": {"+2": 0.07, "+1": 0.71, "0": 1.6}, "formation_energy_with_fermi_level_in_mid_gap_eV": 1.23, "growth_for_these_energies": {"favours_the_defect": "most", "chemical_potentials_from_elements_at_0_K_eV": {"Tm": -1.76, "K": -0.09}, "in_equilibrium_with": ["solid K₆AlAs₃ (structure by analogy)", "solid TmAl₃ from the Materials Project", "solid TmAs from the Materials Project"]}, "unpaired_electrons_outside_4f_shells": {"+2": 0, "+1": 1, "0": 0}, "capture_of_a_carrier": {"charge_before": 1, "captures": "hole", "zero_phonon_line_eV": 0.64, "relaxation_energy_eV": 0.81, "mean_phonon_energy_meV": null, "huang_rhys_factor": null, "classical_barrier_to_nonradiative_capture_eV": null, "emission_peak_if_radiative_eV": null, "emission_width_at_300_K_eV": null}}, "structure": {"cell": {"a": 8.983, "b": 12.05, "c": 15.443, "alpha": 96.96, "beta": 106.77, "gamma": 108}, "sites": [["K", "2i", 0.0122, 0.2611, 0.317], ["K", "2i", 0.0182, 0.101, 0.6941], ["K", "2i", 0.0698, 0.3923, 0.5897], ["K", "2i", 0.1531, 0.5812, 0.9757], ["K", "2i", 0.1701, 0.0747, 0.1562], ["K", "2i", 0.2157, 0.5809, 0.257], ["K", "2i", 0.3061, 0.8743, 0.9796], ["K", "2i", 0.3323, 0.7443, 0.6179], ["K", "2i", 0.3847, 0.3994, 0.8519], ["K", "2i", 0.3994, 0.8793, 0.4155], ["K", "2i", 0.4198, 0.0698, 0.7543], ["K", "2i", 0.4643, 0.4178, 0.3086], ["Al", "2i", 0.0867, 0.2318, 0.9468], ["Al", "2i", 0.1683, 0.1109, 0.5098], ["Al", "2i", 0.4173, 0.3559, 0.5088], ["Al", "2i", 0.4287, 0.2815, 0.0771], ["As", "2i", 0.1337, 0.9061, 0.54], ["As", "2i", 0.172, 0.7942, 0.1586], ["As", "2i", 0.2269, 0.373, 0.0948], ["As", "2i", 0.2775, 0.1284, 0.9315], ["As", "2i", 0.2852, 0.5112, 0.4614], ["As", "2i", 0.3023, 0.6635, 0.8147], ["As", "2i", 0.3071, 0.1582, 0.3916], ["As", "2i", 0.3661, 0.2797, 0.646]], "relaxed_in": "r²SCAN+rVV10", "starting_structure": "a measured one from the Crystallography Open Database"}, "ground_state": {"method": "r²SCAN+rVV10", "program": "our DFT code", "energy_above_hull_meV_per_atom": 0, "magnetic_order": "none"}, "notes_on_the_results": {"notes": ["Charges from +2 to 0 were calculated, in a supercell of 96 atoms whose images lie 12.6 Å apart. There, at one mean-value k-point, away from Γ, VASP relaxed 14 defect structures with PBEsol, and then, with r²SCAN+rVV10, the best at each charge that the defect held. A relaxation stops, often at its first step in the second functional, once it is predicted to gain under 4 meV more in the first or 8 meV in the second, and that gain is counted. One that runs out of steps may have up to 50 meV left. The size correction (after Kumagai and Oba) uses a static permittivity of 9.0 to 13.5 by axis. Of three sites it is on the one that is lowest at a charge of +2, by 0.32 and 1.03 eV in PBEsol. Its other charges were started only there, and on another site its levels may differ. Of the twelve sites that K has, only three were calculated.", "Aligned by the mean electrostatic potential, HSE06's valence-band top lies 0.24 eV below r²SCAN+rVV10's, and its conduction-band bottom 0.10 eV above r²SCAN+rVV10's, whose gap is 0.81 eV with the supercell's settings. Unless it is said below, a deep level stays put while those edges move, so its depth changes by that edge's shift.", "At a charge of +2, it has 5 As at 2.80 to 3.06 Å, 3 Al at 2.99 to 3.47 Å and 2 K at 3.73 to 3.81 Å, where K had 4 K at 3.16 to 3.83 Å, 6 As at 3.25 to 3.56 Å and 3 Al at 3.34 to 3.63 Å (of which 2 K are now 3.54 to 3.80 Å away and 1 As is now 3.92 Å away), and lies 0.5 Å off the site, and 2 As atoms have moved 0.6 to 0.7 Å towards the defect's site. At a charge of +1, with one unpaired electron and 50% of the atoms' spin on one Al, one As and two K, it has 5 As at 2.85 to 3.13 Å, 3 Al at 3.07 to 3.47 Å and 1 K at 3.79 Å, where K had 4 K at 3.16 to 3.83 Å, 6 As at 3.25 to 3.56 Å and 3 Al at 3.34 to 3.63 Å (of which 3 K are now 3.55 to 4.00 Å away and 1 As is now 3.84 Å away), and lies 0.4 Å off the site, and one K atom has moved 1.6 Å towards the defect's site. At a charge of 0, it has 5 As at 2.87 to 3.21 Å, 3 Al at 3.13 to 3.57 Å and 1 K at 3.79 Å, where K had 4 K at 3.16 to 3.83 Å, 6 As at 3.25 to 3.56 Å and 3 Al at 3.34 to 3.63 Å (of which 3 K are now 3.55 to 4.01 Å away and 1 As is now 3.81 Å away), and lies 0.3 Å off the site, and one K atom has moved 1.7 Å towards the defect's site.", "At a charge of +1 the defect can capture a hole from the valence-band top, which frees 0.64 eV. The atoms then rearrange, by 18.4 amu^½ Å in mass-weighted distance, and give 0.81 eV to phonons, which is more than that, so it gives off no light. Of that relaxation, 0.10 eV is the correction for the cell's size, mostly for the ions' polarisation beyond it. The motion and its forces are only those within the cell. An atom moves by 1.5 Å or more, so that distance is too long if a like site lies nearer. By the forces that set off that motion, the phonons' mean energy is 17 meV, and so the Huang–Rhys factor is 48. The two states' parabolas cross 0.01 eV up, which is the classical barrier to capture without light. Any error in HSE06's gap passes into these energies. One pair of parabolas doesn't describe so long a move, so the phonons' energy, the Huang–Rhys factor and the barrier can't be trusted. This isn't the light of a transition within Tm's own d or f shells, which wasn't calculated. In our tests in GaN, this method's emission peaks were 0.15 to 0.9 eV too low.", "At a charge of 0 at least one starting structure didn't settle, or rearranged the whole cell, and is left out. The 4f electrons of Tm are held in the core, so any band edge, level or trapping that they would bring is left out. No run was made at a negative charge, since the search stops where PBEsol shows no level of the defect's own for more electrons, so such a state isn't ruled out. Not every starting structure settled in the search for a distortion that traps an electron at a charge of +2, so a lower state at a charge of +1 may have been missed.", "These further numbers aren't settled. At a charge of +1 the search for a trapped electron found one that is bound by 0.62 eV, but its level reached the gap's other edge, where this method can't follow it.", "Another form of this crystal is 3 meV per atom lower, so this one may be unstable to a distortion that this supercell can't hold.", "The remaining notes are on the crystal's structure and ground state.", "At its size, the gap in r²SCAN+rVV10 is typically 20 to 40% too narrow, by our tests, and can be under half the real one."]}, "run_times": {"this_property": ["Our DFT code, r²SCAN single point, 2 runs (48 atoms): 19 s (8 k-points) and 29 s (30 k-points) on 16 vCPUs.", "Our DFT code, r²SCAN single point with band energies, 3 runs (48 atoms, 18 k-points): from 20 s (bands at 7 k-points) to 2.4 min (bands at 94 k-points) on 16 vCPUs, summing to 3.6 min.", "Our DFT code, HSE06 single point (48 atoms, 4 k-points): 14 min on 32 vCPUs (Intel Xeon).", "Our DFT code, r²SCAN DFPT Γ-point phonons, permittivity and Born charges with their ground state (48 atoms, 18 k-points, further k-points of its own for the field's response): 93 min on 16 vCPUs (Intel Xeon).", "pydefect, finite-size charge corrections, 20 runs: 2 to 4 s each on 4 vCPUs, summing to 50 s.", "Its runs, timed or not, include those on the perfect crystal, and any on an element, but not those behind its hull of competing phases."]}}